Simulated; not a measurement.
{"formula": "Ti3Nb3Si2", "space_group": "R32", "property": "relaxed structure and formation energy", "method": {"name": "r²SCAN", "program": "dft", "known_error": "On alloys and other crystals with few anions or none in our tests, it missed measured formation enthalpies by 0.05 eV per atom and volumes by 1.5% on average. Its competing phases and elements may have used any of our builds. Put on one zero, their energies agreed within 0.13 meV per atom in nine of ten, but about one magnetic run in fifty ended in another state."}, "notes": ["A learned potential took the relaxation's first steps, and DFT finished it. No distortion of lower symmetry was looked for, except any that an order of spins or orbitals brings, so the crystal may be unstable against one.", "The hull is built from a list of measured and predicted phases of these elements, in the same method. Most of those were relaxed by a learned potential and then loosely by DFT, which in a few left the potential's cell as it was.", "In our tests the cohesive energies of 22 transition metals missed by 0.4 eV per atom on average, and a compound carries its elements' errors in proportion.", "The states at the Fermi level are averaged over about 0.1 eV.", "The formation energy is relative to ω-Ti (lower in r²SCAN than its usual form), bcc Nb and diamond Si.", "Our list of phases has no other structure of this formula, so none was compared."], "caution": "Some of these results are doubtful; see the notes after them.", "structure": {"cell": {"a": 7.131, "c": 8.748}, "sites": [["Ti", "9d", 0.7457, 0, 0], ["Nb", "9e", 0.2504, 0, 0.5], ["Si", "6c", 0, 0, 0.2531]], "relaxed_in": "r²SCAN", "before_relaxation": {"source": "a guess, made by putting other elements into another crystal's structure, and relaxing or resizing it with learned potentials", "space_group": "R32", "cell": {"a": 7.114, "c": 8.702}, "sites": [["Ti", "9d", 0.7486, 0, 0], ["Nb", "9e", 0.2496, 0, 0.5], ["Si", "6c", 0, 0, 0.2481]]}}, "values": {"formation_energy_eV_per_atom": -0.445, "energy_above_hull_meV_per_atom": 96, "cohesive_energy_eV_per_atom": 5.78, "band_gap_eV": 0.0, "states_at_fermi_level_per_eV_per_atom": 1.16, "unenhanced_sommerfeld_coefficient_mJ_per_K2_per_mol_of_atoms": 2.74, "density_g_per_cm3": 6.19, "volume_Å3_per_atom": 16.05, "magnetic_order": "ferromagnetic", "kind_of_order_is_decided_in_this_method": false, "net_moment_μB_per_formula_unit": 1.02, "dimensions_of_bonding": 3, "is_polar": false, "nearest_neighbours_Å": {"Ti–Nb": 2.52, "Ti–Si": 2.79}, "neighbours": {"Ti": "6 Nb (2 at 2.52, 2 at 3.06 and 2 at 3.10 Å), 4 Si (2 at 2.79 and 2 at 2.86 Å) and 4 Ti (2 at 3.08 and 2 at 3.14 Å)", "Nb": "6 Ti (2 at 2.52, 2 at 3.06 and 2 at 3.10 Å), 4 Si (2 at 2.80 and 2 at 2.82 Å) and 4 Nb at 3.09 Å", "Si": "6 Ti (3 at 2.79 and 3 at 2.86 Å) and 6 Nb (3 at 2.80 and 3 at 2.82 Å) [icosahedron]"}, "lowest_mixture_of_other_formulas": [{"formula": "TiNbSi", "space_group": "P-62m", "share_of_atoms": 0.75, "formation_energy_eV_per_atom": -0.721, "structure_is_from": "OQMD"}, {"formula": "Nb", "share_of_atoms": 0.125}, {"formula": "Ti", "share_of_atoms": 0.125}], "energy_above_that_mixture_meV_per_atom": 96}, "notes_on_the_results": {"notes": ["The relaxed crystal is itself among the listed phases, one built by analogy with a form of Ti₃Nb₃Sn₂.", "The magnetic order is undecided, since the lowest states are too close to rank with confidence. DFT often gives a metal weak moments that the real one lacks, so this one's may not be real."]}, "run_times": {"relaxation_and_ground_state": ["The learned potential PET-MAD, first guess at the structure, which DFT may not use (8 atoms): 11 s on 4 vCPUs (AMD EPYC).", "r²SCAN single point, 6 runs: from 9 s (8 atoms, 256 k-points, light settings) to 84 s (16 atoms, 128 k-points, spin-polarised, light settings) on 4 vCPUs (Intel Xeon), summing to 3.3 min.", "r²SCAN single point, 6 runs (spin-polarised): from 20 s (8 atoms, 864 k-points) to 79 s (16 atoms, 432 k-points) on 16 vCPUs, summing to 4.0 min.", "r²SCAN relaxation, 3 runs (spin-polarised, 5 steps): from 34 s (8 atoms, 500 k-points) to 3.0 min (16 atoms, 432 k-points) on 16 vCPUs (Intel Xeon), summing to 6.1 min.", "r²SCAN single point with band energies (8 atoms, 864 k-points, bands at 182 k-points, spin-polarised): 37 s on 16 vCPUs (Intel Xeon).", "Together these used 3.1 vCPU-hours."]}}